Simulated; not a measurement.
{"formula": "CrN2Se2", "space_group": "C2/m", "property": "phonon spectrum", "method": {"name": "harmonic phonons by finite displacements in r²SCAN+rVV10", "program": "Our DFT code for the forces and phonopy 4.13 for the interpolation, with our own scripts for the force constants and sums", "known_error": "In our tests of r²SCAN, 11 of 136 crystals with a measured structure had an imaginary mode, and in 7 crystals whose lowest mode was at 20i to 73i cm⁻¹, VASP's lay within 9 cm⁻¹ of it."}, "notes": ["The force constants are from frozen waves at 8 distinct wavevectors, on a superlattice that is at least 6 Å across. The softest waves were calculated again with more k-points.", "In its magnetic state the force constants repeat in a cell 2 times the primitive one, in which modes are counted.", "The electrons are smeared by 0.15 eV, which weakens any anomaly that comes from the Fermi surface.", "The modes are counted in a larger cell than the crystal's primitive one, and each wave holds several of the crystal's own. So Γ, the zone's boundary and a wave that doubles the cell are here the larger cell's, and no frequency counts as the crystal's value at one of those.", "r²SCAN can invent an imaginary mode in a magnetic metal: in our test it gave a stable ferromagnet (hcp Co) a large one, in two programs.", "The k-points can move a metal's low modes far: in our tests a denser mesh raised one by half in one metal, and made a large imaginary one real in another.", "A negative frequency is an imaginary one.", "Wavevectors q are in the reciprocal axes of the conventional cell.", "The remaining notes are on the crystal's structure and ground state.", "r²SCAN+rVV10 can give a metal moments that are too large, or that the real one lacks, and can choose the wrong order."], "caution": "Some of these results are doubtful; see the notes after them.", "values": {"has_imaginary_modes": null, "highest_frequency_cm-1": 2402, "dispersion_in_the_larger_cell_cm-1": {"(ζ, 0, 0)": {"ζ = 0": [0, 0, 0, 37, 37, 50, 52, 62, 72, 89, 91, 101, 110, 112, 138, 146, 146, 147, 151, 167, 180, 189, 204, 205, 220, 256, 283, 296, 2401, 2402], "ζ = 1/4*": [21, 31, 47, 47, 52, 55, 57, 66, 69, 85, 87, 93, 100, 108, 127, 142, 146, 147, 153, 170, 179, 185, 210, 219, 235, 269, 285, 298, 2402, 2402], "ζ = 1/2": [42, 42, 53, 53, 64, 64, 73, 73, 74, 74, 79, 79, 98, 98, 125, 125, 148, 148, 164, 164, 180, 180, 221, 221, 267, 267, 294, 294, 2402, 2402]}, "(0, ζ, 0)": {"ζ = 0": [0, 0, 0, 37, 37, 50, 52, 62, 72, 89, 91, 101, 110, 112, 138, 146, 146, 147, 151, 167, 180, 189, 204, 205, 220, 256, 283, 296, 2401, 2402], "ζ = 1/4*": [42, 48, 59, 62, 66, 72, 78, 84, 86, 104, 106, 117, 118, 131, 131, 139, 141, 154, 158, 162, 168, 178, 224, 237, 254, 256, 272, 290, 2401, 2401], "ζ = 1/2": [57, 59, 68, 69, 84, 85, 89, 91, 112, 115, 119, 119, 120, 126, 131, 132, 156, 158, 170, 173, 174, 184, 238, 241, 265, 266, 274, 290, 2400, 2400]}, "(0, 0, ζ)": {"ζ = 0": [0, 0, 0, 37, 37, 50, 52, 62, 72, 89, 91, 101, 110, 112, 138, 146, 146, 147, 151, 167, 180, 189, 204, 205, 220, 256, 283, 296, 2401, 2402], "ζ = 1/4*": [-2, 8, 15, 35, 36, 50, 53, 63, 69, 89, 91, 102, 110, 111, 138, 146, 146, 147, 150, 167, 181, 189, 204, 205, 219, 256, 283, 296, 2401, 2402], "ζ = 1/2": [-3, 12, 22, 34, 35, 50, 54, 64, 67, 89, 91, 102, 110, 111, 139, 146, 146, 147, 150, 167, 181, 189, 204, 205, 219, 256, 283, 296, 2402, 2402]}}, "density_of_states": {"bin_width_cm-1": 200, "percent_of_modes": [73, 20, 0, 0, 0, 0, 0, 0, 0, 0, 0, 0, 7], "percent_imaginary": "<0.1"}, "mean_frequency_cm-1": null, "zero_point_energy_meV_per_atom": null, "vibrational_entropy_J_per_K_mol_atoms": null, "isochoric_heat_capacity_J_per_K_mol_atoms": null}, "structure": {"cell": {"a": 5.862, "b": 3.344, "c": 10.362, "beta": 96.45}, "sites": [["Cr", "2a", 0, 0, 0], ["N", "4i", 0.4489, 0, 0.4525], ["Se", "4i", 0.3011, 0, 0.8496]], "relaxed_in": "r²SCAN+rVV10", "starting_structure": "a calculated one from the Alexandria database"}, "ground_state": {"method": "r²SCAN+rVV10", "program": "our DFT code", "energy_above_hull_meV_per_atom": 59, "magnetic_order": "antiferromagnetic"}, "notes_on_the_results": {"notes": ["It isn't settled whether any mode is imaginary. The lowest calculated mode is 3i cm⁻¹ at q = (0, 0, 1/2). That mode's stiffness is within the calculation's noise of zero. It has 71% of its kinetic energy on Se and 23% on Cr, and moves the atoms mostly along b.", "At Γ the optical modes are at 37, 37, 50, 52, 62, 72, 89, 91, 101, 110, 112, 138, 146, 146, 147, 151, 167, 181, 189, 204, 205, 220, 256, 283, 296, 2401 and 2402 cm⁻¹.", "On the zone's boundary, where a wave doubles the cell, the lowest mode at each point is 3i cm⁻¹ at q = (0, 0, 1/2), 42 cm⁻¹ at q = (1/2, 0, 0), 44 cm⁻¹ at q = (1/2, 0, −1/2), 57 cm⁻¹ at q = (0, 1/2, 0), 58 cm⁻¹ at q = (1/2, 1/2, −1/2), 58 cm⁻¹ at q = (0, 1/2, 1/2) and 60 cm⁻¹ at q = (1/2, 1/2, 0).", "The sums over the modes don't count as values, since they need every mode to be real, which is in doubt. With every imaginary mode taken as a real one of the same size, the sums over the zone give a mean frequency of 292 cm⁻¹, a zero-point energy of 54.2 meV per atom, and at 298 K an entropy of 36.1 and a heat capacity of 22.2 J/(K·mol of atoms). The lowest gap in the spectrum runs from 189 to 204 cm⁻¹.", "It's calculated as a metal, without LO–TO splitting, so if the real crystal has a gap, the top of each band of modes may be too low.", "The forces are those of its calculated antiferromagnetic order at 0 K.", "The dispersion's lines are in the reciprocal axes of the conventional cell, and run from Γ up to the wave that doubles the cell in which modes are counted, so each point also has the modes that are folded onto it. A point with * is interpolated, which is least sure for the lowest branches, and can make a real mode imaginary. On a superlattice under 10 Å across, a low mode with * can be off by half or more, as one was in our test of HfVGe.", "The remaining notes are on the crystal's structure and ground state.", "In its magnetic order, a distortion shifts atoms by up to 0.07 Å, which is averaged out in the structure that is given.", "The ground state's bands, in r²SCAN+rVV10, touch or overlap only slightly, and that functional can close a real gap."]}, "run_times": {"this_property": ["Our DFT code, r²SCAN+rVV10 single point, 98 runs (spin-polarised): from 41 s (20 atoms, 192 k-points) to 5.1 min (40 atoms, 240 k-points) on 16 vCPUs (AMD EPYC), summing to 3.4 h.", "phonopy, phonon spectrum and thermal properties from given force constants (10 atoms): 1 s on 4 vCPUs (AMD EPYC).", "phonopy, phonon density of states from given force constants (10 atoms): 2 s on 4 vCPUs (AMD EPYC).", "phonopy, phonon dispersion from given force constants (10 atoms): 2 s on 4 vCPUs (AMD EPYC).", "Together these used 55 vCPU-hours."]}}